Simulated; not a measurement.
{"formula": "LiAl(NH2)4", "space_group": "P2_1/c", "property": "point defect", "of": {"defect": "Al on Li's site"}, "method": {"name": "HSE06 supercell at one k-point, with the atoms held where r²SCAN+rVV10 left them after a search in PBEsol, and corrected for its size", "program": "VASP 6.6.1, with our DFT code for the band gap and the permittivities, and pydefect 0.10.1 for the correction"}, "notes": ["Charges from +2 to 0 were calculated, in a supercell of 112 atoms whose images lie 10.1 Å apart. There, at one mean-value k-point, away from Γ, VASP relaxed twelve defect structures with PBEsol, and then, with r²SCAN+rVV10, the best at each charge that the defect held. A relaxation stops, often at its first step in the second functional, once it is predicted to gain under 4 meV more in the first or 8 meV in the second, and that gain is counted. One that runs out of steps may have up to 50 meV left. The size correction (after Kumagai and Oba) uses a static permittivity of 3.7 to 4.4 by axis.", "Only the nearest neighbours are listed, so longer bonds may be left out.", "The remaining notes are on the crystal's structure and ground state.", "The gap in r²SCAN+rVV10 is typically 20 to 30% too narrow, by our tests."], "caution": "Some of these results are doubtful; see the notes after them.", "values": {"host_band_gap_eV": 5.01, "stable_charges": [2, 1, 0], "further_charges_may_be_stable": true, "transition_levels": [{"charges": "+2/+1", "above_valence_band_eV": 3.34, "below_conduction_band_eV": 1.66}, {"charges": "+1/0", "above_valence_band_eV": 3.82, "below_conduction_band_eV": 1.19}]}, "structure": {"cell": {"a": 7.173, "b": 7.07, "c": 11.601, "beta": 126.99}, "sites": [["Li", "4e", 0.1507, 0.0384, 0.3772], ["Al", "4e", 0.3631, 0.7373, 0.3569], ["N", "4e", 0.2063, 0.5404, 0.2252], ["N", "4e", 0.2578, 0.7409, 0.969], ["N", "4e", 0.2618, 0.5381, 0.75], ["N", "4e", 0.3113, 0.2382, 0.017], ["H", "4e", 0.1023, 0.6953, 0.4274], ["H", "4e", 0.1421, 0.5592, 0.6422], ["H", "4e", 0.2088, 0.5474, 0.1385], ["H", "4e", 0.2368, 0.2498, 0.5686], ["H", "4e", 0.2461, 0.115, 0.9605], ["H", "4e", 0.2525, 0.0942, 0.7633], ["H", "4e", 0.3657, 0.7203, 0.5742], ["H", "4e", 0.3913, 0.038, 0.2605]], "relaxed_in": "r²SCAN+rVV10", "starting_structure": "a calculated one from the Open Quantum Materials Database"}, "ground_state": {"method": "r²SCAN+rVV10", "program": "our DFT code", "energy_above_hull_meV_per_atom": 0, "magnetic_order": "none"}, "notes_on_the_results": {"notes": ["VASP then ran HSE06 on three of the defect's structures and on the perfect cell, with the atoms held. Those are the states that were stable in r²SCAN or might become so, and the hybrid hasn't tested any other charge. The valence-band top is the perfect cell's highest level, moved by r²SCAN's step from its k-point to the true top, and the gap of 5.0 eV is HSE06's by our DFT code.", "As the Fermi level rises through the gap, the defect's charge goes from +2 to +1, then 0. (+2/+1) lies 3.34 eV above the valence-band top and 1.66 eV below the conduction-band bottom. (+1/0) lies 3.82 eV above the valence-band top and 1.19 eV below the conduction-band bottom. No negative state was found to be stable in the gap.", "Counting from the valence-band top, the study from r²SCAN+rVV10's energies, in the same gap, has (+2/+1) at 3.25 eV; (+1/0) at 3.89 eV.", "At a charge of +2, it has 4 N at 1.87 to 1.92 Å and 3 H at 2.42 Å, where Li had 4 N at 2.05 to 2.15 Å and 3 H at 2.43 to 2.50 Å. At a charge of +1, with one unpaired electron and 52% of the atoms' spin on one Al and one N, it has 4 N at 1.96 to 2.03 Å and 3 H at 2.50 to 2.61 Å, where Li had 4 N at 2.05 to 2.15 Å and 3 H at 2.43 to 2.50 Å, and lies 0.4 Å off the site, and one H atom has moved 0.8 Å towards the defect's site. At a charge of 0, it has 3 N at 1.99 to 2.06 Å and 5 H at 2.41 to 2.64 Å, where Li had 4 N at 2.05 to 2.15 Å and 4 H at 2.43 to 2.57 Å (of which 1 N is now 3.63 Å away), and lies 1.3 Å off the site, and one H atom has moved 1.1 Å towards the defect's site.", "At a charge of +2, HSE06 leaves a force of 0.8 eV/Å, net of any in the perfect cell, on an atom, so that state might gain up to some tenths of an eV by relaxing.", "At a charge of 0 at least one starting structure didn't settle, or rearranged the whole cell, and is left out. No run was made at a negative charge, since the search stops where PBEsol shows no level of the defect's own for more electrons, so such a state isn't ruled out.", "HSE06 often makes so wide a gap too narrow, by a few tenths of an eV or, in the widest, by over 2 eV, so levels may lie further from one edge or both than is given, and one just inside the true gap may be missed.", "The remaining notes are on the crystal's structure and ground state.", "Learned potentials relaxed some other structures of this formula and put them higher, and DFT didn't calculate them, so one may still be lower."], "on_the_method": {"known_error": "This sort of defect wasn't checked systematically, but donors' levels deeper than 0.1 eV were 0.3 eV from measured ones on average, and anion vacancies' 0.5 eV."}}, "run_times": {"this_property": ["Our DFT code, r²SCAN single point, 2 runs (56 atoms): 7 s (96 k-points) and 12 s (24 k-points) on 16 vCPUs.", "Our DFT code, r²SCAN single point with band energies, 3 runs (56 atoms): from 5 s (24 k-points, bands at 5 k-points) to 14 s (48 k-points, bands at 4 k-points) on 16 vCPUs, summing to 28 s.", "Our DFT code, HSE06 single point (56 atoms, 12 k-points): 1.9 min on 16 vCPUs (Intel Xeon).", "Our DFT code, r²SCAN DFPT Γ-point phonons, permittivity and Born charges with their ground state (56 atoms, 24 k-points, further k-points of its own for the field's response): 1.9 min on 16 vCPUs (Intel Xeon).", "pydefect, finite-size charge corrections, 12 runs: 2 to 3 s each on 4 vCPUs (AMD EPYC), summing to 28 s.", "Its runs, timed or not, include those on the perfect crystal, and the semilocal search for the defect's structures."]}}